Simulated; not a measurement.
{"formula": "CrFe2Pt", "space_group": "I4/mmm", "property": "relaxed structure and formation energy", "method": {"name": "r²SCAN", "program": "dft", "known_error": "On magnetic metals in our tests, it missed measured formation enthalpies by 0.08 eV per atom and volumes by 2% on average. Its competing phases and elements may have used any of our builds. Put on one zero, their energies agreed within 0.13 meV per atom in nine of ten, but about one magnetic run in fifty ended in another state."}, "notes": ["A learned potential took the relaxation's first steps, and DFT finished it. No distortion of lower symmetry was looked for, except any that an order of spins or orbitals brings, so the crystal may be unstable against one.", "The values with spin–orbit coupling rest on a further run, with no atom moved and the spins started along c. All the others leave it out.", "The hull is built from a list of measured and predicted phases of these elements, in the same method. Most of those were relaxed by a learned potential and then loosely by DFT, which in a few left the potential's cell as it was.", "In our tests the cohesive energies of 22 transition metals missed by 0.4 eV per atom on average, and a compound carries its elements' errors in proportion.", "The states at the Fermi level are averaged over about 0.1 eV.", "The formation energy is relative to antiferromagnetic bcc Cr, ferromagnetic bcc Fe and fcc Pt.", "r²SCAN puts the magnetic metals Cr, Fe and Co too low in energy beside many of their compounds, so one that has been made can seem unstable, most of all where that element is among its competing phases. In our tests, the formation energies of CoSb, Co₂P, Zr₂Co, HfCo₂, FeGe, FeSi and Cr₃Si lay about 0.1 to 0.2 eV per atom above measured ones, but those of Pt's alloys with Cr or Fe (CrPt₃, FePt, FePt₃ and Fe₃Pt) lay about as far below.", "r²SCAN can give a metal moments that are too large, or that the real one lacks, and can choose the wrong order."], "values": {"formation_energy_eV_per_atom": -0.204, "energy_above_hull_meV_per_atom": 41, "cohesive_energy_eV_per_atom": 4.83, "band_gap_eV": 0.0, "states_at_fermi_level_per_eV_per_atom": 0.52, "unenhanced_sommerfeld_coefficient_mJ_per_K2_per_mol_of_atoms": 1.24, "density_g_per_cm3": 11.21, "volume_Å3_per_atom": 13.29, "magnetic_order": "ferrimagnetic", "kind_of_order_is_decided_in_this_method": true, "net_moment_μB_per_formula_unit": 2.48, "formation_energy_with_spin_orbit_eV_per_atom": -0.2, "band_gap_with_spin_orbit_eV": 0.0, "states_at_fermi_level_with_spin_orbit_per_eV_per_atom": 0.51, "dimensions_of_bonding": 3, "is_polar": false, "nearest_neighbours_Å": {"Cr–Pt": 2.63, "Fe–Fe": 2.63}, "neighbours": {"Cr": "4 Pt at 2.63 Å and 8 Fe at 2.68 Å [cuboctahedron]", "Fe": "4 Fe at 2.63 Å, 4 Cr at 2.68 Å and 4 Pt at 2.68 Å [cuboctahedron]", "Pt": "4 Cr at 2.63 Å and 8 Fe at 2.68 Å [cuboctahedron]"}, "shortest_distances_of_other_pairs_Å": {"Cr–Cr": 3.71, "Pt–Pt": 3.71}, "lowest_mixture_of_other_formulas": [{"formula": "Fe8Pt", "space_group": "R-3", "share_of_atoms": 0.562, "formation_energy_eV_per_atom": -0.118, "structure_is_from": "our own calculations"}, {"formula": "CrPt", "space_group": "P4/mmm", "share_of_atoms": 0.375, "formation_energy_eV_per_atom": -0.477, "structure_is_from": "the Materials Project"}, {"formula": "Cr", "share_of_atoms": 0.062}], "energy_above_that_mixture_meV_per_atom": 41}, "structure": {"cell": {"a": 3.713, "c": 7.711}, "sites": [["Cr", "2a", 0, 0, 0], ["Fe", "4d", 0, 0.5, 0.25], ["Pt", "2b", 0, 0, 0.5]], "relaxed_in": "r²SCAN", "before_relaxation": {"source": "a calculated one from the Alexandria database", "space_group": "I4/mmm", "cell": {"a": 3.718, "c": 7.536}, "sites": [["Cr", "2a", 0, 0, 0], ["Fe", "4d", 0, 0.5, 0.25], ["Pt", "2b", 0, 0, 0.5]]}}, "notes_on_the_results": {"notes": ["Another structure of this formula, one from Alexandria in space group P4/mmm, lies 13 meV per atom below the crystal. That structure has a formation energy of −0.218 eV per atom and 13.2 Å³ per atom, and is listed with 4 atoms in its primitive cell. On its own mesh of k-points, that structure's gap is zero in r²SCAN."]}, "run_times": {"relaxation_and_ground_state": ["The learned potential PET-OMat, first guess at the structure, which DFT may not use (4 atoms): 8 s on 4 vCPUs (Intel Xeon).", "r²SCAN single point, 10 runs (spin-polarised): from 6 s (4 atoms, 600 k-points, light settings) to 20 s (8 atoms, 300 k-points, light settings) on 4 vCPUs (AMD EPYC), summing to 2.0 min.", "r²SCAN single point (8 atoms, 810 k-points, spin-polarised): 10 s on 16 vCPUs (AMD EPYC).", "r²SCAN relaxation (4 atoms, 800 k-points, spin-polarised, 7 steps): 2.5 min on 4 vCPUs (AMD EPYC).", "r²SCAN relaxation, 3 runs (spin-polarised): from 10 s (8 atoms, 392 k-points, 4 steps) to 16 s (4 atoms, 3,888 k-points, 5 steps) on 16 vCPUs (AMD EPYC), summing to 39 s.", "r²SCAN single point with band energies (4 atoms, 3,888 k-points, bands at 336 k-points, spin-polarised): 12 s on 16 vCPUs (AMD EPYC).", "r²SCAN single point with density of states (4 atoms, 3,456 k-points, spin-polarised): 12 s on 16 vCPUs (AMD EPYC).", "r²SCAN+SOC single point with density of states (4 atoms, 3,456 k-points): 24 s on 16 vCPUs (AMD EPYC).", "Together these used 45 vCPU-minutes."]}}